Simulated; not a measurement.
{"formula": "HgS", "space_group": "F-43m", "property": "point defect", "of": {"defect": "Pr on Hg's site"}, "method": {"name": "HSE06 supercell at one k-point, with the atoms held where r²SCAN+rVV10 left them after a search in PBEsol, and corrected for its size, with the 4f electrons of Pr held in the core, as many as Pr³⁺ has", "program": "VASP 6.6.1, with our DFT code for the band gap and the permittivities, and pydefect 0.10.1 for the correction", "known_error": "This sort of defect wasn't checked systematically, but donors' levels deeper than 0.1 eV were 0.3 eV from measured ones on average, and anion vacancies' 0.5 eV; any level at which the 4f shell of Pr gains or loses an electron is missing, and so is any charge that needs one; those tests had no host whose gap r²SCAN closes."}, "notes": ["A shallow level's depth isn't the hybrid's own, since the model takes its mass and permittivity from the study in r²SCAN.", "The remaining notes are on the crystal's structure and ground state.", "A real form can lie above another if it is made at high pressure or temperature. DFT can also misrank two forms, as r²SCAN puts rutile above anatase, and hcp Co above bcc."], "caution": "Some of these results are doubtful; see the notes after them.", "values": {"host_band_gap_eV": 0.39, "stable_charges": [1, 0], "transition_levels": [{"charges": "+1/0", "above_valence_band_eV": 0.39, "below_conduction_band_eV": 0.0, "kind": "shallow donor"}]}, "structure": {"cell": {"a": 5.895}, "sites": [["Hg", "4a", 0, 0, 0], ["S", "4c", 0.25, 0.25, 0.25]], "relaxed_in": "r²SCAN+rVV10", "starting_structure": "a measured one from the Crystallography Open Database"}, "ground_state": {"method": "r²SCAN+rVV10", "program": "our DFT code", "energy_above_hull_meV_per_atom": 42, "magnetic_order": "none"}, "notes_on_the_results": {"notes": ["Charges from +1 to −1 were calculated, in a supercell of 54 atoms whose images lie 12.5 Å apart. There, at one mean-value k-point, away from Γ, VASP relaxed eight defect structures with PBEsol, and then, with r²SCAN+rVV10, the best at each charge that the defect held. A relaxation stops, often at its first step in the second functional, once it is predicted to gain under 4 meV more in the first or 8 meV in the second, and that gain is counted. One that runs out of steps may have up to 50 meV left. The size correction (after Kumagai and Oba) uses a static permittivity of 18.9, from our DFT code's perturbation theory with r²SCAN. That functional gives this crystal next to no gap, so the permittivity is a rough one, from a coarse k-mesh that avoids the points of high symmetry, and with the response to a field in HSE06.", "VASP then ran HSE06 on two of the defect's structures and on the perfect cell, with the atoms held. Those are the states that were stable in r²SCAN or might become so, and the hybrid hasn't tested any other charge. The valence-band top is the perfect cell's highest level, moved by r²SCAN's step from its k-point to the true top, and the gap of 0.4 eV is HSE06's by our DFT code. Spin–orbit coupling is left out, and may narrow that gap by up to a few tenths of an eV.", "As the Fermi level rises through the gap, the defect's charge goes from +1 to 0. (+1/0) is shallow: no deeper state of its electron was found, and a hydrogen-like model with a calculated band mass of 0.078 free-electron masses binds it by under 0.01 eV. No negative state was found to be stable in the gap.", "Counting from the valence-band top, the study from r²SCAN+rVV10's energies, in the same gap, has (+1/0) shallow, under 0.01 eV from the conduction-band bottom by a hydrogen-like model.", "At a charge of +1, it has 4 S at 2.74 Å, where Hg had 4 S at 2.55 Å.", "In HSE06 some of the charge is in a band at a charge of 0, so that state is left out.", "The 4f electrons of Pr are held in the core, so any band edge, level or trapping that they would bring is left out. At a charge of −1 the extra electrons spread widely from each of the search's usual starting structures that settled in PBEsol, whose conduction band lies too low. So four distorted starting structures were relaxed again at a k-point where that band lies 0.70 eV higher. None gave a settled structure with those electrons localised in the gap. A DX centre isn't ruled out.", "These further numbers aren't settled. A state at a charge of 0 isn't counted, since some of the charge is in a band. If it is counted, then by HSE06's own states, at +1 and 0, (+1/0) lies 1.17 eV inside the conduction band. The energy of so spread an electron depends on the cell. At its one k-point, the perfect crystal's lowest empty level lies 1.36 eV above the conduction-band bottom, and the electron gains up to 0.09 eV by exchange with itself.", "With so narrow a gap in r²SCAN the bands are far from parabolic, so the band mass is rough, and so is a shallow level's depth. Only the nearest neighbours are listed, so longer bonds may be left out.", "In r²SCAN+rVV10 the crystal's bands meet or nearly do, so its step to the valence-band top is rough.", "The remaining notes are on the crystal's structure and ground state.", "The crystal lies 42 meV per atom above another structure of this formula, a measured one (COD 9012082) in space group P3_221.", "The ground state's bands, in r²SCAN+rVV10, touch or overlap only slightly, and that functional can close a real gap."]}, "run_times": {"this_property": ["Our DFT code, r²SCAN single point, 2 runs (2 atoms): 3 s (6×6×6 k-mesh) and 6 s (16×16×16 k-mesh) on 4 vCPUs (AMD EPYC).", "Our DFT code, r²SCAN single point with band energies, 4 runs (2 atoms): from 3 s (1,024 k-points, bands at 2 k-points) to 8 s (1,024 k-points, bands at 413 k-points) on 4 vCPUs (AMD EPYC), summing to 21 s.", "Our DFT code, HSE06 single point (2 atoms, 7×7×7 k-mesh): 6 s on 16 vCPUs (AMD EPYC).", "Our DFT code, HSE06 single point with band energies, 2 runs (2 atoms, 7×7×7 k-mesh, bands at 2 k-points): 10 to 11 s each on 16 vCPUs (AMD EPYC).", "Our DFT code, r²SCAN DFPT permittivity and Born charges with their ground state, stopped by an error (2 atoms, 6×6×6 k-mesh): 4 s on 16 vCPUs (AMD EPYC).", "Our DFT code, HSE06 DFPT permittivity and Born charges with their ground state (2 atoms, 6×6×6 k-mesh): 3.8 min on 16 vCPUs (AMD EPYC).", "Our DFT code, r²SCAN DFPT Γ-point phonons with their ground state (2 atoms, 6×6×6 k-mesh): 19 s on 4 vCPUs (AMD EPYC).", "pydefect, finite-size charge corrections, 8 runs: 2 to 3 s each on 4 vCPUs, summing to 22 s.", "Its runs, timed or not, include those on the perfect crystal, and the semilocal search for the defect's structures."]}}